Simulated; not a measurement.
{"subject": "A step of wet etching: the Si–O bond of Si(OSiH₃)(OH)₂–OH, attacked in water by H₃PO₄, with 3 further water molecules", "context": "The cluster is a free molecule that stands for one site of SiO₂, with no lattice to hold it. The etchant is met in hot phosphoric acid. Clusters and etchants are crossed systematically, so this needn't be a workable etch, and one step's rate isn't a film's etch rate.", "cluster_smiles": "O[Si:1](O)(O[SiH3])[OH:2]", "etchant_smiles": "[OH:3]P(O)(O)=O", "numbered_atoms": "1 is the centre, 2 leaves it, and 3 or an atom like it attacks. Protons on N, O, S and halogens are free to move, so the names are of the starting forms.", "total_charge": 0, "method": {"search": "A learned potential (OrbMol-v2), with a correction for the solvent that we fitted to DFT, searched at random for the complexes, intermediates and saddles, with protons passing directly or by way of the other molecules. It kept only paths on which the named etchant breaks the named bond, though a water may bind the centre too, and which leave the cluster's other bonds whole. So an attack by another of the molecules, on another bond or on a capping group may be faster. Most of that search ran on a quicker network that we taught to copy the potential, which then refined the lowest. All structures are closed shells, so no path by way of radicals, or of the solid's own electrons and holes, was searched.", "structures_and_vibrations": "B3LYP-D4 in PySCF, in a C-PCM continuum of water with SMD's radii (but at least 2 Å for metals), then converged the lowest candidates, followed each saddle downhill to both its ends by relaxations in short steps, and gave the vibrations, by differences of its forces. Its basis is def2-SVP on H to F, and def2-TZVP on heavier atoms without the main groups' f functions, with diffuse functions on N, chalcogens and halogens. Every structure, vibration and energy here is from DFT or beyond. ", "energies": "Final energies are single points by PySCF, in the def2-TZVPD basis with density fitting, in SMD's continuum of water at 25 °C, with SMD18's radii for Br and I and at least 2 Å for each metal. Elements past Kr have def2's scalar-relativistic core potentials, and there is no other relativity, no spin–orbit coupling and no counterpoise correction. The second continuum is C-PCM, with 1.2 times the van der Waals radii (1.32 Å for H, and at least 2.4 Å for metals) and no surface tensions. The values in a vacuum are on the same structures. There most ions with two or more negative charges don't bind their last electrons, which only the basis holds in. CCSD(T) is a composite estimate of its basis limit in a vacuum, with ωB97M-V's solvation energy added: Hartree–Fock in quadruple zeta, MP2's correlation extrapolated from triple and quadruple zeta (both by PySCF), and Psi4's DLPNO-CCSD(T) less its local MP2 in triple zeta, with its normal cut-offs, but for a tight one on pairs and looser ones on triples. The bases are jun-cc-pV(n+d)Z for H, B to F and Al to Cl, cc-pwCVnZ for the d block, and aug-cc-pwCVnZ less its highest diffuse shell for the heavier p block, with core potentials from Cu on. The d block's outer cores and the heavier p block's d shells are correlated, and other cores are frozen. On 14 small reactions of ours, the local approximation was 0.014 eV (0.6% of their mean size) from canonical CCSD(T) on average, and at most 0.04 eV (3%), and bound every complex a little too weakly.", "charges_and_bond_orders": "Charges, Wiberg's bond orders (both in intrinsic atomic orbitals) and frontier levels are ωB97M-V's in SMD. Atoms are numbered by their lines in that point's own structure, and angles are in degrees.", "free_energies": "A free energy adds to each method's energy the zero-point and thermal terms of a rigid rotor and harmonic oscillator, with Grimme's free-rotor entropy for soft modes, at 1 mol/L. Each state is the lowest arrangement that was found for it, with no symmetry number or entropy of conformers, so values are for one bond. Changes of conformer and of hydrogen bonds, the moves of protons away from an intermediate's centre or within the reactants' and products' complexes, and a metal's uptake of water are all taken to be fast.", "barriers_and_rates": "The barrier is the largest rise in free energy along the path, from the separate reactants, their complex, or any intermediate that is reached before that rise's top. B3LYP-D4, with estimated thermal terms, judges which minima off the path are so reached. But where such a minimum seemed deep enough to raise the barrier, and its way in lay within about 30 kJ/mol of that top, ωB97M-V at 25 °C settles it for all methods. Every method's barrier is along the path that is lowest by ωB97M-V, which needn't be its own lowest. Rates are Eyring's, with no tunnelling or recrossing. The continuum is that of pure water at 25 °C at every temperature, which is a rough stand-in for a hot or concentrated bath, and its own entropy is counted in the energy. Bringing molecules together costs a gas's entropy here, so a barrier from the separate reactants probably grows too fast with temperature, by roughly 15 kJ/mol in 100 K, and these rates give no reliable activation energy."}, "known_errors": "These calculations missed their check against measurements, in every method. On 31 measured rates of molecules in water, ωB97M-V's barriers are 13 kJ/mol (17%) off on average, which is over a hundredfold in rate. It orders 49 of 53 clearly different pairs of molecules' rates rightly, but its differences are about as far off as the measured ones are large. Against 19 etch rates of Si, Ge and their compounds, each taken as one site's barrier, it's 27 kJ/mol (30%) off, and orders only 16 of 21 clear pairs rightly, so it doesn't predict selectivities. Its 22 activation energies are 30 kJ/mol (51%) too low on average. No molecule tested an oxidation, fluoride's attack on Si, or any bond of Si or Ge but Si–O, and nothing tested HfO₂, ZrO₂, a low-k film or any III–V compound but AlN. For Si–O bonds, ωB97M-V's barriers are 13 kJ/mol (19%) too high on average for four methylsiloxanes with H₃O⁺ and OH⁻, but 30 (30%) too low against six etch rates of silica. In our own tests, three new searches in place of the one, with an earlier and less thorough way of following them up, moved 102 barriers by 4 kJ/mol (6%) on average, 13 of them by over 10, and by at most 26. Converging and vibrating the structures again in a triple-zeta basis on every atom moved 21 smaller cases' barriers by 1.2 kJ/mol (1.4%) on average, and by at most 4. The forces leave out the grid's response. Adding it, on a finer grid, moved 34 structures' free energies by 0.3 kJ/mol on average (0.4% of a typical barrier), and by at most 3.", "separate_reactants": {"about": "The zero of every level is the cluster alone at 1 mol/L, and the etchant together with its waters at 1 mol/L, each in the continuum.", "cluster": {"centre": "Si2", "centre's_charge": 1.97, "centre's_neighbours": [{"atoms": "Si2–O4", "group": "OH, which leaves", "length_ang": 1.633, "bond_order": 0.75, "charge": -0.91, "hydrogen_bonds_accepted": 0}, {"atoms": "Si2–O1", "group": "OH", "length_ang": 1.633, "bond_order": 0.75, "charge": -0.91, "hydrogen_bonds_accepted": 0, "angle_from_the_leaving_atom": 102}, {"atoms": "Si2–O3", "group": "OH", "length_ang": 1.638, "bond_order": 0.75, "charge": -0.92, "hydrogen_bonds_accepted": 0, "angle_from_the_leaving_atom": 113}, {"atoms": "Si2–O5", "group": "O(Si)", "length_ang": 1.618, "bond_order": 0.72, "charge": -1.03, "hydrogen_bonds_accepted": 0, "angle_from_the_leaving_atom": 112}], "highest_filled_eV": -11.136, "lowest_empty_eV": 0.59}, "etchant_with_its_waters": {"molecules": "H₃PO₄ + 3 H₂O", "highest_filled_eV": -11.023, "imaginary_modes_counted_as_real_per_cm": ["14i"]}}, "mechanism": "associative: the centre takes a new group, and the bond breaks afterwards", "lowest_path_found": [{"point": "the reactants' complex", "molecules": "Si₂H₆O₄ + H₃PO₄ + 3 H₂O", "free_energy_at_25_C_kJ_per_mol": {"ωB97M-V": 17.0, "PBE0-D3(BJ)": 9.9, "r²SCAN-D4": 7.5, "LC-ωPBE-D3(BJ)": 19.0, "ωB97M-V in C-PCM": 9.9}, "energy_without_thermal_terms_by_ωB97M-V_kJ_per_mol": -53.9, "centre": "Si2", "centre's_charge": 1.94, "centre's_neighbours": [{"atoms": "Si2–O6", "group": "OH, which leaves", "length_ang": 1.648, "bond_order": 0.71, "charge": -0.9, "hydrogen_bonds_accepted": 1}, {"atoms": "Si2–O1", "group": "OH", "length_ang": 1.634, "bond_order": 0.76, "charge": -0.94, "hydrogen_bonds_accepted": 0, "angle_from_the_leaving_atom": 110}, {"atoms": "Si2–O3", "group": "OH", "length_ang": 1.633, "bond_order": 0.77, "charge": -0.93, "hydrogen_bonds_accepted": 0, "angle_from_the_leaving_atom": 110}, {"atoms": "Si2–O4", "group": "O(Si)", "length_ang": 1.616, "bond_order": 0.74, "charge": -1.02, "hydrogen_bonds_accepted": 0, "angle_from_the_leaving_atom": 108}], "imaginary_modes_counted_as_real_per_cm": ["20i"]}, {"point": "saddle 1", "what": "Between the two ends of its descents, Si2–O10 forms and H22 moves from O9 to O6.", "unstable_mode_per_cm": "799i", "that_mode_mostly_changes": ["O9–H22", "O6–H22"], "free_energy_at_25_C_kJ_per_mol": {"ωB97M-V": 54.3, "PBE0-D3(BJ)": 48.4, "r²SCAN-D4": 43.8, "LC-ωPBE-D3(BJ)": 48.9, "ωB97M-V in C-PCM": 49.6}, "energy_without_thermal_terms_by_ωB97M-V_kJ_per_mol": -1.4, "centre": "Si2", "centre's_charge": 1.89, "centre's_neighbours": [{"atoms": "Si2–O6", "group": "OH, which leaves", "length_ang": 1.712, "bond_order": 0.6, "charge": -0.79, "hydrogen_bonds_accepted": 1}, {"atoms": "Si2–O1", "group": "OH", "length_ang": 1.712, "bond_order": 0.64, "charge": -0.95, "hydrogen_bonds_accepted": 0, "angle_from_the_leaving_atom": 94}, {"atoms": "Si2–O3", "group": "OH", "length_ang": 1.677, "bond_order": 0.68, "charge": -0.87, "hydrogen_bonds_accepted": 1, "angle_from_the_leaving_atom": 119}, {"atoms": "Si2–O4", "group": "O(Si)", "length_ang": 1.657, "bond_order": 0.69, "charge": -1.02, "hydrogen_bonds_accepted": 0, "angle_from_the_leaving_atom": 117}, {"atoms": "Si2–O10", "group": "O(P)", "length_ang": 1.896, "bond_order": 0.41, "charge": -0.98, "hydrogen_bonds_accepted": 0, "angle_from_the_leaving_atom": 86}], "other_changing_bonds": [{"atoms": "O6–H22", "length_ang": 1.209, "bond_order": 0.41}, {"atoms": "O9–H22", "length_ang": 1.207, "bond_order": 0.42}], "other_imaginary_modes_counted_as_real_per_cm": ["19i"]}, {"point": "intermediate 1", "what": "an adduct", "molecules": "Si₂H₉PO₈ + 3 H₂O", "free_energy_at_25_C_kJ_per_mol": {"ωB97M-V": 49.1, "PBE0-D3(BJ)": 49.4, "r²SCAN-D4": 47.1, "LC-ωPBE-D3(BJ)": 49.2, "ωB97M-V in C-PCM": 48.3}, "energy_without_thermal_terms_by_ωB97M-V_kJ_per_mol": -22.8, "centre": "Si2", "centre's_charge": 1.89, "centre's_neighbours": [{"atoms": "Si2–O6", "group": "OH₂, which leaves", "length_ang": 2.038, "bond_order": 0.32, "charge": -0.7, "hydrogen_bonds_accepted": 0}, {"atoms": "Si2–O1", "group": "OH", "length_ang": 1.647, "bond_order": 0.74, "charge": -0.89, "hydrogen_bonds_accepted": 1, "angle_from_the_leaving_atom": 89}, {"atoms": "Si2–O3", "group": "OH", "length_ang": 1.658, "bond_order": 0.71, "charge": -0.87, "hydrogen_bonds_accepted": 1, "angle_from_the_leaving_atom": 85}, {"atoms": "Si2–O4", "group": "O(Si)", "length_ang": 1.637, "bond_order": 0.7, "charge": -1.02, "hydrogen_bonds_accepted": 0, "angle_from_the_leaving_atom": 83}, {"atoms": "Si2–O9", "group": "O(P)", "length_ang": 1.742, "bond_order": 0.54, "charge": -0.98, "hydrogen_bonds_accepted": 0, "angle_from_the_leaving_atom": 177}], "imaginary_modes_counted_as_real_per_cm": ["5i"]}, {"point": "saddle 2", "what": "Between the two ends of its descents, Si2–O6 breaks.", "unstable_mode_per_cm": "88i", "that_mode_mostly_changes": ["Si2–O6"], "free_energy_at_25_C_kJ_per_mol": {"ωB97M-V": 53.3, "PBE0-D3(BJ)": 54.0, "r²SCAN-D4": 52.0, "LC-ωPBE-D3(BJ)": 54.8, "ωB97M-V in C-PCM": 49.5}, "energy_without_thermal_terms_by_ωB97M-V_kJ_per_mol": -19.1, "centre": "Si2", "centre's_charge": 1.9, "centre's_neighbours": [{"atoms": "Si2–O6", "group": "OH₂, which leaves", "length_ang": 2.269, "bond_order": 0.22, "charge": -0.73, "hydrogen_bonds_accepted": 0}, {"atoms": "Si2–O1", "group": "OH", "length_ang": 1.635, "bond_order": 0.75, "charge": -0.89, "hydrogen_bonds_accepted": 1, "angle_from_the_leaving_atom": 86}, {"atoms": "Si2–O3", "group": "OH", "length_ang": 1.647, "bond_order": 0.73, "charge": -0.87, "hydrogen_bonds_accepted": 1, "angle_from_the_leaving_atom": 81}, {"atoms": "Si2–O4", "group": "O(Si)", "length_ang": 1.624, "bond_order": 0.72, "charge": -1.02, "hydrogen_bonds_accepted": 0, "angle_from_the_leaving_atom": 81}, {"atoms": "Si2–O9", "group": "O(P)", "length_ang": 1.711, "bond_order": 0.58, "charge": -0.98, "hydrogen_bonds_accepted": 0, "angle_from_the_leaving_atom": 176}]}, {"point": "the products' complex", "molecules": "Si₂H₇PO₇ + 4 H₂O", "free_energy_at_25_C_kJ_per_mol": {"ωB97M-V": 9.9, "PBE0-D3(BJ)": 1.3, "r²SCAN-D4": 2.4, "LC-ωPBE-D3(BJ)": 7.1, "ωB97M-V in C-PCM": 4.9}, "energy_without_thermal_terms_by_ωB97M-V_kJ_per_mol": -59.1, "centre": "Si2", "centre's_charge": 1.96, "centre's_neighbours": [{"atoms": "Si2–O6", "group": "OH₂, which leaves", "length_ang": 3.576, "bond_order": 0, "charge": -0.78, "hydrogen_bonds_accepted": 1}, {"atoms": "Si2–O1", "group": "OH", "length_ang": 1.614, "bond_order": 0.81, "charge": -0.93, "hydrogen_bonds_accepted": 0}, {"atoms": "Si2–O3", "group": "OH", "length_ang": 1.634, "bond_order": 0.74, "charge": -0.88, "hydrogen_bonds_accepted": 1}, {"atoms": "Si2–O4", "group": "O(Si)", "length_ang": 1.609, "bond_order": 0.74, "charge": -1.02, "hydrogen_bonds_accepted": 0}, {"atoms": "Si2–O7", "group": "O(P)", "length_ang": 1.655, "bond_order": 0.65, "charge": -0.98, "hydrogen_bonds_accepted": 0}]}], "barrier": {"at_25_C_kJ_per_mol": {"ωB97M-V": 54.3, "PBE0-D3(BJ)": 54.0, "r²SCAN-D4": 52.0, "LC-ωPBE-D3(BJ)": 54.8, "ωB97M-V in C-PCM": 49.6}, "range_over_the_methods_kJ_per_mol": 5.2, "that_range_as_percent_of_ωB97M-V's_barrier": 10, "by_ωB97M-V_it_runs": "from the separate reactants to saddle 1", "its_parts_by_ωB97M-V_kJ_per_mol": {"energy_in_a_vacuum": -95.0, "the_continuum": 93.6, "zero_point_energy": -1.3, "thermal_enthalpy": -2.2, "minus_T_times_entropy": 59.2}, "the_same_rise_by_the_structures'_B3LYP-D4_kJ_per_mol": 59.0}, "rates": [{"celsius": 25, "barrier_by_ωB97M-V_kJ_per_mol": 54.3, "log10_of_the_rate_per_second_with_1_mol_per_L_of_etchant": {"ωB97M-V": 3.3, "PBE0-D3(BJ)": 3.3, "r²SCAN-D4": 3.7, "LC-ωPBE-D3(BJ)": 3.2, "ωB97M-V in C-PCM": 4.1}, "log10_of_the_dilute_rate_constant_from_the_separate_reactants_by_ωB97M-V_L_per_mol_s": 3.3}, {"celsius": 80, "barrier_by_ωB97M-V_kJ_per_mol": 65.5, "log10_of_the_rate_per_second_with_1_mol_per_L_of_etchant": {"ωB97M-V": 3.2, "PBE0-D3(BJ)": 3.2, "r²SCAN-D4": 3.5, "LC-ωPBE-D3(BJ)": 3.1, "ωB97M-V in C-PCM": 3.8}}, {"celsius": 160, "barrier_by_ωB97M-V_kJ_per_mol": 81.9, "log10_of_the_rate_per_second_with_1_mol_per_L_of_etchant": {"ωB97M-V": 3.1, "PBE0-D3(BJ)": 3.0, "r²SCAN-D4": 3.3, "LC-ωPBE-D3(BJ)": 2.9, "ωB97M-V in C-PCM": 3.6}}], "net_reaction": {"about": "That bond's reaction with the neutral reagent, between separate molecules in the continuum with no explicit water, each at 1 mol/L but for water, which is pure. Against eight measured equilibria, ωB97M-V's net reactions are 28 kJ/mol (109%) too favourable for the four in which HF replaces a borate's OH, and 6 (47%) off on average for the rest.", "smiles": "O=P(O)(O)O + O[Si](O)(O)O[SiH3] >> O + O=P(O)(O)O[Si](O)(O)O[SiH3]", "free_energy_at_25_C_kJ_per_mol": {"ωB97M-V": 7.8, "PBE0-D3(BJ)": 7.1, "r²SCAN-D4": 9.9, "LC-ωPBE-D3(BJ)": 3.9, "CCSD(T)": 7.2, "ωB97M-V in C-PCM": 10.6}, "energy_without_thermal_terms_by_ωB97M-V_kJ_per_mol": -14.7}, "other_saddles_or_held_points": {"about": "These are the structures' own B3LYP-D4 energies, with no thermal terms, above the reactants' complex. None is on the paths above.", "list": [{"between": ["the reactants' complex", "an adduct"], "is_a_saddle": true, "energy_kJ_per_mol": 48.7, "changing_bonds_ang": ["Si–O 2.21"]}, {"between": ["the products' complex", "an adduct"], "is_a_saddle": true, "energy_kJ_per_mol": 58.0, "changing_bonds_ang": ["Si–O 1.94", "O–H 1.25", "O–H 1.55", "O–H 1.03", "O–H 1.18"]}, {"between": ["intermediate 1", "an adduct"], "is_a_saddle": true, "energy_kJ_per_mol": 59.9, "changing_bonds_ang": ["O–H 1.26", "O–H 1.54", "O–H 1.03", "O–H 1.17"]}, {"between": ["an adduct", "an adduct"], "is_a_saddle": true, "energy_kJ_per_mol": 62.4, "changing_bonds_ang": ["O–H 1.23", "O–H 1.20"]}, {"between": ["an adduct", "an adduct"], "is_a_saddle": true, "energy_kJ_per_mol": 62.6, "changing_bonds_ang": ["O–H 1.21", "O–H 1.20"]}, {"between": ["the reactants' complex", "an adduct"], "is_a_saddle": true, "energy_kJ_per_mol": 64.5, "changing_bonds_ang": ["O–H 1.43", "Si–O 2.25", "O–H 1.07"]}, {"between": ["the products' complex", "an adduct"], "is_a_saddle": true, "energy_kJ_per_mol": 76.2, "changing_bonds_ang": ["Si–O 1.92", "O–H 1.22", "O–H 1.20"]}]}, "starts_in_the_search": 9639, "series": ["Si–OH, with OH or OSiH₃ on the centre, in which what changes is the number of OSiH₃ groups on the centre", "Si(OSiH₃)(OH)₂–OH with each etchant"], "structures_ang": {"the separate cluster": ["O -1.291 1.929 0.038", "Si -0.788 0.436 0.470", "O 0.247 0.451 1.739", "O -2.203 -0.311 0.795", "O 0.019 -0.307 -0.720", "Si 1.414 -0.958 -1.309", "H -0.630 2.605 -0.171", "H -0.037 0.858 2.571", "H -2.192 -1.245 1.052", "H 2.207 0.100 -1.977", "H 2.203 -1.549 -0.201", "H 1.050 -2.008 -2.287"], "the reactants' complex": ["O 1.068 1.265 0.779", "Si 0.431 1.586 -0.691", "O -0.960 2.435 -0.602", "O 1.504 2.478 -1.507", "Si 3.037 3.059 -1.661", "O 0.192 0.185 -1.525", "O 1.068 -2.351 1.521", "P -0.400 -1.936 1.847", "O -1.334 -2.570 0.763", "O -0.728 -2.679 3.203", "O -0.605 -0.472 2.040", "O 1.893 -1.836 -0.833", "O -2.248 -0.920 -1.006", "O -2.668 0.921 0.911", "H 0.544 0.636 1.335", "H -1.675 2.033 -0.051", "H 3.530 3.543 -0.350", "H 3.004 4.176 -2.632", "H 3.929 1.985 -2.160", "H -0.704 -0.230 -1.463", "H 1.401 -2.161 0.560", "H -1.708 -1.950 0.047", "H -0.602 -3.645 3.204", "H 1.783 -2.586 -1.437", "H 1.292 -1.126 -1.174", "H -2.672 -0.235 -0.431", "H -2.916 -1.219 -1.643", "H -2.039 0.429 1.492", "H -3.417 1.187 1.464"], "saddle 1": ["O 0.415 3.068 -0.213", "Si 0.276 1.362 -0.193", "O -0.453 1.342 -1.703", "O 1.892 1.066 0.016", "Si 2.827 -0.270 0.265", "O -0.704 1.335 1.211", "O -0.190 -2.729 1.033", "P -0.936 -1.515 0.406", "O -1.714 -0.813 1.522", "O 0.033 -0.518 -0.229", "O -1.870 -2.116 -0.692", "O 1.331 -4.065 -0.572", "O -2.316 -0.421 -2.552", "O -1.741 3.522 2.225", "H 1.021 3.436 0.444", "H -2.093 -1.468 -1.464", "H 4.217 0.223 0.429", "H 2.792 -1.201 -0.889", "H 2.432 -0.992 1.496", "H -1.068 2.194 1.588", "H 0.406 -3.269 0.404", "H -1.299 0.321 1.495", "H -0.523 2.226 -2.094", "H 1.871 -4.728 -0.111", "H 1.973 -3.456 -0.973", "H -2.059 -0.763 -3.423", "H -1.626 0.256 -2.318", "H -1.471 3.670 3.146", "H -1.423 4.305 1.746"], "intermediate 1": ["O 0.142 -0.461 1.080", "Si -0.415 0.102 -0.365", "O -2.045 0.075 -0.663", "O 0.638 0.348 -1.594", "Si 1.595 1.587 -2.120", "O -0.417 -1.811 -1.067", "O -1.821 3.030 1.857", "P -0.355 2.643 1.429", "O -0.468 1.765 0.151", "O 0.223 1.680 2.552", "O 0.459 3.867 1.273", "O -3.574 1.169 1.357", "O 1.601 -2.674 1.328", "O 2.049 -2.744 -1.454", "H 0.622 -1.331 1.171", "H -2.406 -0.716 -1.090", "H 0.770 2.713 -2.616", "H 2.482 2.060 -1.031", "H 2.415 1.049 -3.229", "H -0.827 -2.481 -0.494", "H -2.518 2.301 1.731", "H 2.173 -3.547 -1.985", "H 0.285 0.741 2.206", "H -3.116 0.706 0.616", "H -3.650 0.507 2.063", "H 1.867 -2.844 0.398", "H 1.121 -3.470 1.603", "H 0.488 -2.165 -1.299", "H 2.682 -2.098 -1.807"], "saddle 2": ["O 0.075 -0.442 1.079", "Si -0.468 0.211 -0.319", "O -2.076 0.115 -0.659", "O 0.572 0.354 -1.559", "Si 1.697 1.432 -2.109", "O -0.521 -1.920 -1.096", "O -1.884 3.029 1.940", "P -0.412 2.684 1.508", "O -0.512 1.841 0.198", "O 0.185 1.695 2.596", "O 0.387 3.921 1.383", "O -3.632 1.183 1.385", "O 1.727 -2.492 1.211", "O 2.054 -2.717 -1.549", "H 0.646 -1.265 1.116", "H -2.384 -0.702 -1.078", "H 1.026 2.619 -2.688", "H 2.586 1.852 -1.001", "H 2.485 0.741 -3.153", "H -0.845 -2.579 -0.461", "H -2.575 2.299 1.787", "H 2.241 -3.561 -1.992", "H 0.239 0.760 2.244", "H -3.188 0.721 0.636", "H -3.731 0.511 2.077", "H 1.946 -2.679 0.271", "H 1.337 -3.313 1.550", "H 0.384 -2.228 -1.348", "H 2.641 -2.069 -1.971"], "the products' complex": ["O 2.413 -1.803 0.133", "Si 0.863 -1.353 0.106", "O -0.048 -2.444 -0.700", "O 0.182 -1.195 1.554", "Si 0.087 -0.548 3.069", "O 4.022 0.297 0.401", "O 0.739 0.090 -0.694", "P 0.753 1.654 -0.470", "O -0.255 1.941 0.690", "O 0.206 2.236 -1.808", "O 2.098 2.185 -0.142", "O -1.740 1.029 -2.938", "O -2.600 0.931 0.531", "O -2.430 -1.070 -1.324", "H 3.090 -1.073 0.251", "H 0.310 -2.856 -1.502", "H 0.224 -1.649 4.050", "H 1.174 0.438 3.266", "H -1.233 0.101 3.227", "H 4.328 0.419 1.313", "H -1.201 1.540 0.609", "H 3.395 1.043 0.235", "H -0.582 1.742 -2.254", "H -1.472 0.702 -3.811", "H -1.993 0.224 -2.420", "H -2.582 0.155 -0.082", "H -2.840 0.571 1.399", "H -1.696 -1.701 -1.158", "H -3.210 -1.607 -1.530"]}, "run_times": ["search by a learned potential (OrbMol-v2) plus a model of solvation (29 atoms): 732 s on 32 vCPUs (AMD EPYC).", "convergence of saddles, with the descents to their ends, by B3LYP-D4 in C-PCM water, in PySCF, 10 runs (29 atoms): 538 to 2,108 s each on 16 vCPUs (AMD EPYC, Intel Xeon).", "relaxation of the lowest candidates by B3LYP-D4 in C-PCM water, in PySCF, 3 runs (29 atoms): 557 to 630 s each on 16 vCPUs (AMD EPYC, Intel Xeon).", "vibrations by B3LYP-D4 in C-PCM water, in PySCF, 5 runs (29 atoms): 631 to 847 s each on 32 vCPUs (AMD EPYC).", "search by a learned potential (OrbMol-v2) plus a model of solvation, 3 runs (12 to 17 atoms): 74 to 428 s each on 16 vCPUs (AMD EPYC, Intel Xeon).", "relaxation of the lowest candidates by B3LYP-D4 in C-PCM water, in PySCF, 4 runs (3 to 17 atoms): 17 to 276 s each on 4 vCPUs (AMD EPYC).", "vibrations by B3LYP-D4 in C-PCM water, in PySCF, 3 runs (3 to 12 atoms): 7 to 177 s each on 4 vCPUs (AMD EPYC).", "vibrations by B3LYP-D4 in C-PCM water, in PySCF, 2 runs (17 atoms): 212 to 258 s each on 16 vCPUs (AMD EPYC).", "search by a learned potential (OrbMol-v2) plus a model of solvation, 2 runs (3 to 8 atoms): 10 to 161 s each on 4 vCPUs (AMD EPYC).", "relaxation of the lowest candidates by B3LYP-D4 in C-PCM water, in PySCF (17 atoms): 330 s on 8 vCPUs (AMD EPYC).", "def2-TZVPD single points in PySCF, in four functionals in SMD water, and in ωB97M-V also in C-PCM and a vacuum, 5 runs (29 atoms): 691 to 821 s each on 8 vCPUs (AMD EPYC, Intel Xeon).", "def2-TZVPD single points in PySCF, in four functionals in SMD water, and in ωB97M-V also in C-PCM and a vacuum, 5 runs (3 to 17 atoms): 18 to 459 s each on 4 vCPUs (AMD EPYC)."]}